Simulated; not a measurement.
{"property": "cleavage", "host": "RuO2", "host_structure": "rutile-type", "plane": "(1 0 0)", "series": ["The cleavage of rutile-type RuO2", "The cleavage of rutile-type crystals on (1 0 0)"], "definition": "The work of separation is the energy to part the crystal at a cut, per unit area, and so is the sum of the two new faces' energies. The rigid one moves the two sides apart with no atom relaxed, and the traction is its slope with the opening. The cut is the one with the lowest relaxed work that was found in the plane's own cell, and the lowest work also counts any wider cell that was searched. Griffith's toughness is the stress intensity at which a sharp mode-I crack on this plane releases the lowest work, by anisotropic elasticity in plane strain. It is given as a range over the directions of the crack's front. It leaves out lattice trapping and plastic flow, so a ductile metal's real toughness is far higher. The z axis is the plane's normal, so a slab's upper face is (1 0 0).", "method": "r²SCAN in VASP 6.6.1 (a patched build), on 24 atoms that are 17.9 Å thick, in a cell of 3.11 × 4.48 Å, with about 12.5 Å of vacuum once they're apart. The learned potential PET-MAD ranked 5 cuts of the plane's own cell, and searched the lowest for other forms, in 40 relaxations from shakes and bursts of heat. It searched 3 doubled cells likewise, for reconstructions and stepped cuts, in 950 more. r²SCAN then relaxed the starts that are listed, and every value and structure here is DFT's. No atom was added or removed, and a reconstruction of a longer period would be missed. Forms in which N or O pairs as in a molecule were left out, where there was any other. Proposed forms in which a layer peels off were left out, since in a metastable crystal they begin another phase. So were clean faces on which the search's heat or hard shakes had put an atom on another element's site, or sunk one metal below another, which takes diffusion. The slab's middle, with 6 of its atoms, was held as in the crystal. The rest was relaxed on 36 k-points, and the energy is on 98 k-points, with Methfessel–Paxton smearing of 0.2 eV and, where its faces differ, a dipole correction. A relaxation had that only if the slab has a gap and its two vacuum levels differ by over 1 eV. The closed cell has the same points in the plane, and its cut was opened by lengthening its third vector, with fewer points along that as it opens, which can move the curve's tail by up to 3% of the work. All values are from plane waves to 600 eV and the PAW datasets Ru_sv_GW and O_GW_new. Stresses were corrected for the basis's Pulay stress. The clean cells were run without spin. PBEsol, RPBE and r²SCAN+rVV10 repeated the key energies, and the traction at r²SCAN's peak, as single points on its structures, strained to their own lattices, but for r²SCAN+rVV10, which is on r²SCAN's. The other functionals had the starting moments of r²SCAN's magnetic states, and tried no others. Bader's charges are from critic2. Neighbours are listed out to 2.36 Å, or to 1.22 times the nearest one's distance if that is more, and gaps are those on the k-mesh. There is no spin–orbit coupling, zero-point motion or temperature.", "known_errors": "The main method missed its check against published measurements, most of them taken from abstracts or at second hand: Griffith's toughness was off by 64% (1.3 MPa√m) at the median of 12 measured planes of metallic crystals, and too low in 9, as plastic flow adds to the real one, and the order was right in 60% of the pairs whose measurements differ by over 30%. The plane of lowest toughness was one that is seen to cleave most readily in 36 of 47 crystals. In a sample of planes, a finer k-mesh or a thicker slab moved the work by under 1%, but by 3% where a face reconstructs deeply. Single points in a second code, our DFT code, on the same structures gave most works within 2%, and all within about 4%. With dispersion a slab still attracts its images: twice the vacuum raised such functionals' works by up to 0.013 J/m², which is 3% of a layered crystal's. A harder search of the wider cells was then added wherever a wider form competes, except in metallic elements, but such a plane may have a still lower one. The traction is that of the cut of the lowest rigid work, and on the learned potential another cut's peak is over 10% lower in 4% of planes.", "doubts": ["Some of these results are doubtful; see the notes after them."], "rigid_work_of_separation_J_per_m2": {"r2SCAN": 4.37, "PBEsol": 4.14, "RPBE": 2.95, "r2SCAN+rVV10": 4.94}, "relaxed_work_of_separation_J_per_m2": {"r2SCAN": 3.52, "PBEsol": 3.32, "RPBE": 2.09, "r2SCAN+rVV10": 4.1}, "agreement_on_the_lowest_work": "The methods span 2.01 J/m², or 62% of their mean size.", "peak_traction_GPa": {"r2SCAN": 37.3, "PBEsol": 36.8, "RPBE": 28.0, "r2SCAN+rVV10": 39.3}, "agreement_on_the_traction": "The methods span 11.3 GPa, or 32% of their mean size.", "opening_at_the_peak_r2SCAN_ang": 0.45, "Griffith_toughness_r2SCAN_MPa_sqrt_m": [0.9, 1.02], "stiffness_along_the_normal_r2SCAN_GPa": 325, "cut": {"bonds_broken_in_the_cell": "2 Ru–O of 1.93 Å", "outermost_atoms": "1 O on both faces", "gap_between_its_atomic_planes_ang": 0.5, "bonds_broken_per_nm2": 14.4, "rigid_work_per_broken_bond_r2SCAN_eV": 1.9}, "perfect_crystal_r2SCAN": {"space_group": "P4_2/mnm (136)", "conventional_cell_to_which_the_indices_refer": {"a_ang": 4.479, "c_ang": 3.108}, "atoms": [{"element": "O", "neighbours_ang": "1 Ru at 1.934, 2 Ru at 1.984", "bader_charge_e": -0.92}, {"element": "Ru", "neighbours_ang": "2 O at 1.934, 4 O at 1.984", "bader_charge_e": 1.84}]}, "rigid_opening_r2SCAN": {"columns": ["opening_ang", "energy_J_per_m2", "traction_GPa"], "rows": ["0 | 0.0 | -0.01", "0.15 | 0.182 | 22.3", "0.3 | 0.611 | 33.7", "0.45 | 1.149 | 37.3", "0.6 | 1.704 | 36.1", "0.8 | 2.376 | 30.7", "1.05 | 3.038 | 22.2", "1.4 | 3.636 | 12.6", "1.9 | 4.058 | 5.34", "2.6 | 4.277 | 1.69", "3.6 | 4.36 | 0.34", "apart | 4.373 | –"]}, "starts_on_the_coarser_mesh_r2SCAN": [{"start": "the rigid cut", "work_J_per_m2": 3.52, "ended": "as the one given"}, {"start": "a shake of the best", "work_J_per_m2": 3.52}], "relaxed_slab_r2SCAN": {"work_function_eV": 5.78, "outermost_atoms_of_either_face": [{"element": "O", "depth_ang": 0.0, "moved_outwards_ang": 0.09, "moved_sideways_ang": 0.27, "neighbours_ang": "2 Ru at 1.901, 1 O at 2.353", "bader_charge_e": -0.81}, {"element": "Ru", "depth_ang": 0.95, "moved_outwards_ang": 0.01, "moved_sideways_ang": 0.06, "neighbours_ang": "1 O at 1.885, 2 O at 1.901, 2 O at 2.022", "bader_charge_e": 1.76}, {"element": "O", "depth_ang": 1.79, "moved_outwards_ang": 0.04, "moved_sideways_ang": 0.04, "neighbours_ang": "1 Ru at 1.932, 2 Ru at 2.022, 1 O at 2.353", "bader_charge_e": -0.96}, {"element": "O", "depth_ang": 2.32, "moved_outwards_ang": 0.01, "moved_sideways_ang": 0.01, "neighbours_ang": "1 Ru at 1.885, 2 Ru at 1.982", "bader_charge_e": -0.89}], "structure": {"cell_ang": [[3.108, 0.0, 0.0], [0.0, 4.479, 0.0], [0.0, 0.0, 29.9]], "atoms_ang": ["O -1.554 0.605 6.158", "Ru 0.000 0.064 7.110", "O -1.554 3.563 7.953", "O 0.000 1.362 8.478", "Ru -1.554 2.229 9.351", "O 0.000 3.114 10.220", "O -1.554 0.877 10.731", "Ru 0.000 0.007 11.604", "O -1.554 3.606 12.468", "O 0.000 1.368 12.969", "Ru -1.554 2.240 13.841", "O 0.000 3.112 14.713", "O -1.554 0.872 15.209", "Ru 0.000 0.000 16.081", "O -1.554 3.607 16.953", "O 0.000 1.367 17.454", "Ru -1.554 2.247 18.318", "O 0.000 3.117 19.190", "O -1.554 0.874 19.702", "Ru 0.000 -0.010 20.571", "O -1.554 3.602 21.444", "O 0.000 1.323 21.969", "Ru -1.554 2.304 22.812", "O 0.000 2.845 23.764"]}}, "notes_on_the_results": {"doubts": ["So no moments are included. "]}, "run_times": ["r²SCAN relaxation of the crystal, in VASP (6 atoms): 337 s on 32 vCPUs (AMD EPYC).", "a search of cuts and their faces on the learned potential PET-MAD (24 atoms): 271 s on 16 vCPUs (Intel Xeon).", "r²SCAN relaxation of a slab, in VASP (24 atoms): 1,010 s on 32 vCPUs (AMD EPYC).", "r²SCAN relaxation of a slab, from a shake, in VASP (24 atoms): 1,476 s on 32 vCPUs (AMD EPYC).", "r²SCAN single point of the closed cell, in VASP (24 atoms): 386 s on 32 vCPUs (AMD EPYC).", "r²SCAN single point of a slab, in VASP, 2 runs (24 atoms): 529 to 549 s each on 32 vCPUs (AMD EPYC).", "r²SCAN single point of a partly opened cut, in VASP, 10 runs (24 atoms): 336 to 631 s each on 32 vCPUs (AMD EPYC, Intel Xeon).", "PBEsol relaxation of the crystal, in VASP (6 atoms): 79 s on 32 vCPUs (AMD EPYC).", "PBEsol single point of the closed cell, in VASP (24 atoms): 244 s on 32 vCPUs (AMD EPYC).", "PBEsol single point of a slab, in VASP, 2 runs (24 atoms): 209 to 273 s each on 32 vCPUs (AMD EPYC, Intel Xeon).", "PBEsol single point of a partly opened cut, in VASP (24 atoms): 244 s on 32 vCPUs (Intel Xeon).", "RPBE relaxation of the crystal, in VASP (6 atoms): 84 s on 32 vCPUs (AMD EPYC).", "RPBE single point of the closed cell, in VASP (24 atoms): 307 s on 32 vCPUs (AMD EPYC).", "RPBE single point of a slab, in VASP, 2 runs (24 atoms): 215 to 319 s each on 32 vCPUs (AMD EPYC, Intel Xeon).", "RPBE single point of a partly opened cut, in VASP (24 atoms): 284 s on 32 vCPUs (AMD EPYC).", "r²SCAN+rVV10 single point of the closed cell, in VASP (24 atoms): 462 s on 32 vCPUs (AMD EPYC).", "r²SCAN+rVV10 single point of a slab, in VASP, 2 runs (24 atoms): 628 to 701 s each on 32 vCPUs (AMD EPYC).", "r²SCAN+rVV10 single point of a partly opened cut, in VASP (24 atoms): 376 s on 32 vCPUs (Intel Xeon).", "a search of faces in a wider cell on the learned potential PET-MAD, 6 runs (48 atoms): 391 to 1,089 s each on 16 vCPUs (AMD EPYC).", "r²SCAN phonons and stiffness of the unstrained crystal, in VASP (24 atoms): 2,859 s on 32 vCPUs (AMD EPYC)."]}